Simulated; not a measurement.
{"formula": "PaI4", "space_group": "C2/c", "property": "band gap", "method": {"name": "HSE06, without phonons or spin–orbit coupling", "program": "dft", "known_error": "We have no test on such magnets, and in our tests on four magnetic dioxides of actinides HSE06 missed the measured gap by 0.3 eV on average."}, "notes": ["Spin–orbit coupling, which is left out, splits a partly filled f shell, and may change this gap markedly.", "Coordinates of k are in the reciprocal axes of the conventional cell.", "The remaining notes are on the crystal's structure and ground state.", "Few compounds of Pa have been made, so a missing competing phase is likelier than usual.", "A partly filled 5f shell has several states in r²SCAN, and a calculation can end in one that is up to 0.1 eV per atom above the lowest, with another gap and another ranking of the magnetic orders.", "r²SCAN puts the filled 5f levels of protactinium too high and the empty ones too low, so the real gap may be much wider than r²SCAN's, as it was by 1.5 to 2 eV in our tests of three dioxides.", "r²SCAN+rVV10 can choose the wrong magnetic order, or give one to a crystal that really has none."], "caution": "The crystal's structure or ground state is in some doubt; see the notes after the results.", "structure": {"cell": {"a": 14.032, "b": 8.509, "c": 7.542, "beta": 90.16}, "sites": [["Pa", "4e", 0, 0.1552, 0.25], ["I", "8f", 0.1229, 0.1205, 0.9139], ["I", "8f", 0.1321, 0.3798, 0.4041]], "relaxed_in": "r²SCAN+rVV10", "starting_structure": "a guess, made by putting other elements into another crystal's structure, and relaxing or resizing it with learned potentials"}, "values": {"band_gap_eV": 2.86, "gap_type": "indirect, but nearly direct", "valence_top_at": "zone-boundary point k = (1, 0, 0)", "conduction_bottom_at": "zone-boundary point k = (0, 0, 0.5)", "least_direct_gap_eV": 2.87, "least_direct_gap_at": "zone-boundary point k = (0, 0, 0.5)", "band_gap_with_spin_orbit_eV": null}, "ground_state": {"method": "r²SCAN+rVV10", "program": "dft", "energy_above_hull_meV_per_atom": 14, "band_gap_eV": 0.93, "band_gap_with_spin_orbit_eV": 0.75, "magnetic_order": "antiferromagnetic"}, "notes_on_the_results": {"notes": ["HSE06 with spin–orbit coupling isn't set up here for magnets. The change that the coupling makes in r²SCAN+rVV10 would leave a gap of 2.68 eV, but what it does to this partly filled shell there needn't hold in HSE06.", "The remaining notes are on the crystal's structure and ground state.", "The crystal lies 14 meV per atom above another structure of this formula, one built by analogy with a form of ThI₄, in space group P2_1/c.", "The ground state's moments on protactinium are the spins alone, without the orbital moments that spin–orbit coupling brings. The real moments on protactinium, and their order, may be quite different, or they may vanish."]}, "run_times": {"this_property": ["HSE06 single point with band energies, 2 runs (10 atoms, 18 k-points, bands at 5 k-points, spin-polarised): 8.4 to 9.1 min each on 16 vCPUs.", "PBEsol+U single point, 2 runs (10 atoms, 6 k-points, spin-polarised): 15 to 26 s each on 4 vCPUs (Intel Xeon).", "PBEsol+U search for the lowest filling of the orbitals (10 atoms, 6 k-points, spin-polarised, light settings): 82 s on 4 vCPUs (Intel Xeon).", "Together these used 4.8 vCPU-hours."]}}